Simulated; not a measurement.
{"material": "amorphous SiO₂/largely crystalline HfO₂ with an oxide layer of 50% V and 50% Y, at 3.6×10¹⁴ cations/cm²", "family": "thinner and thicker dipole layers between amorphous silica and largely crystalline hafnia", "design": {"dopant": "V", "codopant": "Y", "share": 50, "cations": 4}, "added_cations_1e14_per_cm2": {"V": 1.81, "Y": 1.81}, "method": "Learned potentials made this structure. NEP89 quenched the two films, and PET-MAD relaxed them, and then, with every mass set to 25 u, melted the middle of the stack at 5000 K, held it at 3200 K for 4.5 ps, cooled it to 1400 K in 9 ps and then to 100 K, and relaxed it. r²SCAN at 500 eV (PAW, Γ point, dipole correction) then relaxed it for up to 12 steps, towards 0.12 eV/Å. Atoms tagged 0 stayed where the potentials put them, and those tagged 2 moved as one body. The undoped stacks' and crystalline oxides' values were calculated beforehand in the DFT code, with the same PAW files. A threshold shift is the vacuum step of a blank, which is the same stack with a layer of HfO₂, less this stack's. The blank's layer has as many cations as this one. What HSE06 adds to the blank is taken from a blank with eight. No cell was tested for whether bonds still join the silica to the hafnia.", "check_against_measurements": "At this dose the method failed its check. With La, Al and Y, mean shifts from the blank were 0.165 V off, where predicting no shift gives 0.166, though the three came out in the measured order. From the stack with no layer, which wasn't the check's zero, they were 0.05 V off. The measured values were interpolated or scaled from other doses, and the other elements and quantities are unchecked at this one. No measured shift was compared for V. Measured with Y alone, in other stacks: −0.14 V for 0.1 nm of its oxide, and −0.22 V for 0.7 nm (Zheng et al., IEEE Transactions on Electron Devices, 2022).", "limits": "There is no silicon channel, gate metal or fixed charge, and the layer was put at the interface by hand. The potentials have no explicit long-range electrostatics. PET-MAD's energies favour large dipoles more than r²SCAN's do, so it probably exaggerates differences between layers. The slab's free faces can set its gap. The melt's height is fixed by an assumed volume for each oxide, which the added thickness mostly repeats.", "note": "This is one small glass. Its step scatters from glass to glass by 0.6 to 1.2 V, depending on the layer, so only the mean of many is a prediction. A state's shares are as the DFT code divides it among the atoms, and another division would give other shares.", "zero_of_the_shifts": "The blank only adds HfO₂ to HfO₂, which should shift nothing, yet its vacuum step lies 0.21 ± 0.05 V from that of the stack with no layer, for an unknown cause. So the zero of these shifts is unsure by about that much, and those from the blank were mostly more negative than the measured ones. This layer's mean shift is negative from the blank and positive from the stack with no layer, so the calculation doesn't show which way it moves a threshold.", "threshold_shift_of_all_cells_V": {"mean": -0.202, "standard_error": 0.075, "cells": 128, "mean_from_the_stack_with_no_layer": 0.011}, "r2SCAN": {"vacuum_step_hafnia_less_silica_eV": -0.35, "slab_gap_eV": 2.846, "highest_filled_state_shares": {"Si": 0.01, "O": 0.95, "Hf": 0.03, "V": 0.0, "Y": 0.0}, "lowest_empty_state_shares": {"Si": 0.0, "O": 0.28, "Hf": 0.05, "V": 0.68, "Y": 0.0}, "threshold_shift_V": -1.589, "largest_force_left_eV_per_angstrom": 0.117, "dopants": {"V": {"effective_coordination_number": 4.04, "oxygen_bond_angstrom": 1.741, "share_of_its_oxygens_on_Si": 0.0, "share_of_its_oxygens_on_Hf": 1.0}, "Y": {"effective_coordination_number": 3.89, "oxygen_bond_angstrom": 2.172, "share_of_its_oxygens_on_Si": 0.75, "share_of_its_oxygens_on_Hf": 0.5}}, "Si_O_Si_bridges": 44, "oxygens_on_one_Si": 8, "O_O_bonds": 0}, "structure_from_the_learned_potentials": {"cell_angstrom": [10.5, 10.5, 28.0], "elements": "Si O O Si O O O O O O O O O O Si O O O O Si O Si O Si O O O Si O O Si O Si Si O O O O O Si O O Si Si Si Si Si O O O O O O Si Si O O O Si Si Si Si O O O O O O Si Si O O O O O Hf O O Hf Hf O O O Hf Hf O Hf O Hf O O Hf O O O O O O O O O O Hf Hf O Hf O Hf Hf Hf O O Hf O O O O O O O O Hf O O O O O O Hf O O Hf O Hf Hf O Hf O Hf Hf Hf O O O O V Y O O O O V Y O O O", "tags": "011000001100101101111111010100100110011011101011111001101100001100000110122221121212221222111222221221211121111121112211121121211222111122212122111111111111", "positions_angstrom": [[5.218, 5.362, 7.895], [1.68, 6.102, 11.713], [8.206, 3.634, 9.327], [4.324, 3.213, 6.006], [1.137, 1.319, 5.822], [6.629, 0.207, 6.024], [0.399, 10.289, 7.976], [4.559, 6.758, 7.336], [2.676, 4.546, 9.724], [1.843, 9.222, 13.133], [2.836, 3.386, 5.364], [2.194, 7.564, 6.552], [8.997, 8.787, 9.66], [7.838, 1.337, 8.142], [1.669, 3.367, 9.224], [9.27, 6.091, 9.929], [4.456, 1.588, 6.135], [9.491, 7.684, 12.117], [6.633, 6.787, 11.407], [9.44, 1.672, 12.204], [5.6, 5.364, 9.442], [4.636, 9.654, 9.256], [4.117, 10.023, 14.238], [6.667, 2.969, 12.826], [0.028, 6.51, 5.404], [5.806, 1.568, 12.621], [10.154, 7.907, 7.557], [9.645, 7.531, 10.567], [5.563, 3.87, 5.13], [4.366, 4.037, 7.429], [1.937, 2.244, 11.85], [4.326, 9.26, 6.183], [7.028, 4.199, 5.832], [9.375, 4.75, 9.008], [0.729, 8.162, 9.993], [3.38, 8.829, 8.548], [7.637, 2.713, 6.04], [5.598, 8.428, 9.704], [2.78, 1.042, 12.458], [1.472, 2.885, 6.101], [4.186, 5.722, 11.509], [6.723, 9.653, 11.752], [5.943, 8.25, 11.286], [0.607, 7.782, 6.234], [2.744, 4.988, 11.317], [0.201, 0.11, 6.355], [5.906, 0.591, 11.359], [6.288, 4.107, 11.708], [1.903, 2.101, 10.211], [8.253, 2.693, 12.608], [4.631, 8.231, 12.242], [1.792, 2.91, 7.692], [9.182, 0.542, 6.043], [5.719, 5.445, 11.055], [8.028, 2.015, 9.592], [9.522, 5.233, 7.453], [6.642, 1.535, 10.281], [4.512, 0.03, 10.629], [10.381, 8.952, 8.789], [7.81, 1.194, 6.54], [5.103, 0.162, 6.576], [3.623, 8.076, 7.123], [0.194, 3.955, 9.449], [9.193, 1.41, 10.576], [5.194, 0.178, 8.184], [0.514, 9.245, 5.519], [6.644, 5.122, 7.127], [0.252, 3.848, 5.627], [9.777, 5.136, 5.866], [2.67, 10.499, 13.732], [2.671, 3.645, 12.207], [8.309, 4.967, 5.144], [3.486, 1.822, 18.054], [5.395, 8.533, 21.045], [5.396, 5.814, 20.861], [1.898, 7.068, 22.442], [1.897, 5.815, 20.861], [3.897, 3.619, 15.696], [8.888, 5.879, 18.791], [5.393, 1.813, 22.434], [7.124, 10.292, 19.223], [3.643, 0.52, 22.799], [3.773, 7.009, 18.744], [7.144, 9.651, 21.331], [0.145, 4.406, 21.348], [1.892, 3.288, 21.052], [0.066, 8.334, 17.479], [7.142, 2.96, 22.868], [8.892, 1.813, 22.437], [8.895, 3.291, 21.056], [6.228, 1.659, 17.159], [8.999, 0.524, 18.75], [7.018, 8.576, 14.978], [7.144, 8.215, 22.865], [1.888, 0.565, 20.848], [8.899, 5.819, 20.867], [8.892, 0.566, 20.848], [1.897, 8.535, 21.044], [1.675, 7.105, 17.214], [0.143, 2.96, 22.87], [5.393, 0.562, 20.847], [6.357, 3.444, 14.292], [3.645, 4.403, 21.341], [1.892, 0.577, 18.632], [6.004, 6.567, 16.793], [3.428, 8.357, 17.352], [3.646, 8.217, 22.863], [1.803, 5.754, 18.748], [5.539, 5.879, 18.761], [10.497, 0.643, 15.555], [8.992, 7.012, 17.003], [2.023, 4.255, 17.314], [5.396, 7.067, 22.444], [8.516, 2.402, 18.249], [1.842, 9.651, 17.24], [0.298, 1.225, 17.491], [7.142, 0.518, 22.804], [3.648, 5.772, 22.816], [7.563, 4.201, 16.428], [0.183, 9.898, 19.232], [3.597, 9.931, 19.139], [3.646, 9.651, 21.327], [7.223, 4.721, 19.27], [5.454, 6.213, 14.14], [7.146, 5.772, 22.821], [0.001, 7.186, 19.105], [8.896, 8.538, 21.053], [10.246, 9.202, 15.391], [5.663, 4.841, 15.512], [5.395, 3.287, 21.049], [0.153, 5.772, 22.824], [1.892, 1.813, 22.435], [0.064, 4.669, 19.188], [5.354, 0.447, 18.545], [7.21, 8.179, 17.107], [7.185, 7.271, 18.931], [0.147, 9.653, 21.329], [0.14, 0.518, 22.804], [8.898, 7.07, 22.449], [5.095, 8.186, 14.342], [7.145, 4.405, 21.346], [9.442, 0.417, 13.244], [3.643, 2.961, 22.865], [0.15, 8.216, 22.863], [1.76, 0.852, 14.799], [7.69, 2.555, 16.762], [2.446, 8.036, 11.587], [8.739, 1.726, 15.663], [3.722, 7.695, 15.585], [3.544, 4.553, 19.256], [0.401, 2.346, 12.367], [3.548, 3.534, 17.352], [8.858, 8.903, 13.739], [8.773, 9.599, 17.398], [5.387, 9.324, 17.35], [5.171, 4.326, 17.521]]}, "structure_after_r2SCAN": {"cell_angstrom": [10.5, 10.5, 28.0], "elements": "Si O O Si O O O O O O O O O O Si O O O O Si O Si O Si O O O Si O O Si O Si Si O O O O O Si O O Si Si Si Si Si O O O O O O Si Si O O O Si Si Si Si O O O O O O Si Si O O O O O Hf O O Hf Hf O O O Hf Hf O Hf O Hf O O Hf O O O O O O O O O O Hf Hf O Hf O Hf Hf Hf O O Hf O O O O O O O O Hf O O O O O O Hf O O Hf O Hf Hf O Hf O Hf Hf Hf O O O O V Y O O O O V Y O O O", "tags": "011000001100101101111111010100100110011011101011111001101100001100000110122221121212221222111222221221211121111121112211121121211222111122212122111111111111", "positions_angstrom": [[5.218, 5.362, 7.895], [1.437, 6.071, 11.688], [8.08, 3.689, 9.295], [4.324, 3.213, 6.006], [1.137, 1.319, 5.822], [6.629, 0.207, 6.024], [0.399, 10.289, 7.976], [4.559, 6.758, 7.336], [2.539, 4.566, 9.692], [1.519, 9.3, 13.172], [2.836, 3.386, 5.364], [2.194, 7.564, 6.552], [8.952, 8.83, 9.592], [7.838, 1.337, 8.142], [1.557, 3.366, 9.21], [9.17, 6.129, 9.912], [4.456, 1.588, 6.135], [9.28, 7.8, 12.083], [6.418, 6.872, 11.511], [9.236, 1.878, 12.238], [5.543, 5.425, 9.454], [4.579, 9.7, 9.272], [3.746, 10.14, 14.335], [6.438, 3.1, 12.868], [0.028, 6.51, 5.404], [5.668, 1.655, 12.619], [10.154, 7.907, 7.557], [9.52, 7.58, 10.553], [5.563, 3.87, 5.13], [4.366, 4.037, 7.429], [1.745, 2.317, 11.852], [4.326, 9.26, 6.183], [7.028, 4.199, 5.832], [9.284, 4.778, 9.003], [0.658, 8.171, 10.03], [3.38, 8.829, 8.548], [7.637, 2.713, 6.04], [5.533, 8.5, 9.784], [2.509, 1.076, 12.471], [1.472, 2.885, 6.101], [3.954, 5.877, 11.408], [6.578, 9.746, 11.814], [5.754, 8.346, 11.384], [0.607, 7.782, 6.234], [2.561, 5.029, 11.274], [0.201, 0.11, 6.355], [5.776, 0.689, 11.355], [6.006, 4.195, 11.733], [1.744, 2.116, 10.22], [8.041, 2.902, 12.625], [4.416, 8.401, 12.294], [1.792, 2.91, 7.692], [9.182, 0.542, 6.043], [5.517, 5.555, 11.072], [7.908, 2.074, 9.578], [9.522, 5.233, 7.453], [6.508, 1.607, 10.248], [4.402, 0.127, 10.607], [10.381, 8.952, 8.789], [7.81, 1.194, 6.54], [5.103, 0.162, 6.576], [3.623, 8.076, 7.123], [0.073, 3.93, 9.424], [9.024, 1.513, 10.637], [5.194, 0.178, 8.184], [0.514, 9.245, 5.519], [6.644, 5.122, 7.127], [0.252, 3.848, 5.627], [9.777, 5.136, 5.866], [2.313, 10.592, 13.777], [2.563, 3.684, 12.166], [8.309, 4.967, 5.144], [2.966, 2.13, 17.961], [4.848, 8.853, 20.952], [4.849, 6.134, 20.767], [1.351, 7.389, 22.349], [1.35, 6.135, 20.767], [3.452, 3.865, 15.625], [8.367, 6.138, 18.699], [4.846, 2.133, 22.341], [6.59, 10.586, 19.106], [3.096, 0.84, 22.705], [3.25, 7.309, 18.652], [6.597, 9.971, 21.238], [-0.402, 4.726, 21.255], [1.345, 3.608, 20.959], [-0.447, 8.624, 17.442], [6.594, 3.281, 22.775], [8.344, 2.133, 22.343], [8.347, 3.612, 20.962], [5.752, 1.953, 17.041], [8.48, 0.834, 18.657], [6.677, 8.767, 14.903], [6.596, 8.535, 22.771], [1.341, 0.885, 20.754], [8.351, 6.14, 20.773], [8.344, 0.886, 20.754], [1.349, 8.855, 20.951], [1.144, 7.392, 17.146], [-0.405, 3.28, 22.776], [4.846, 0.882, 20.753], [6.034, 3.577, 14.316], [3.097, 4.723, 21.248], [1.371, 0.876, 18.546], [5.51, 6.891, 16.645], [2.889, 8.625, 17.238], [3.099, 8.537, 22.77], [1.268, 6.036, 18.654], [5.031, 6.229, 18.669], [10.056, 0.862, 15.465], [8.482, 7.302, 16.953], [1.513, 4.556, 17.19], [4.848, 7.387, 22.35], [8.012, 2.705, 18.153], [1.308, 9.933, 17.157], [-0.203, 1.518, 17.408], [6.594, 0.839, 22.71], [3.101, 6.092, 22.722], [7.114, 4.527, 16.403], [-0.348, 10.196, 19.143], [3.076, 10.235, 19.029], [3.098, 9.972, 21.234], [6.678, 5.029, 19.178], [5.015, 6.351, 14.044], [6.598, 6.092, 22.728], [-0.524, 7.46, 19.044], [8.348, 8.858, 20.96], [9.78, 9.423, 15.335], [5.225, 5.037, 15.458], [4.848, 3.608, 20.956], [-0.394, 6.093, 22.731], [1.344, 2.133, 22.342], [-0.467, 4.938, 19.084], [4.836, 0.725, 18.399], [6.748, 8.49, 17.038], [6.65, 7.58, 18.844], [-0.401, 9.974, 21.236], [-0.407, 0.839, 22.711], [8.35, 7.39, 22.356], [4.725, 8.303, 14.442], [6.597, 4.726, 21.253], [9.191, 0.639, 13.302], [3.095, 3.281, 22.771], [-0.398, 8.536, 22.769], [1.368, 0.987, 14.77], [7.224, 2.849, 16.646], [2.229, 8.01, 11.749], [8.314, 2.03, 15.589], [3.211, 7.809, 15.536], [2.979, 4.828, 19.151], [0.213, 2.527, 12.363], [3.036, 3.839, 17.282], [8.501, 9.067, 13.647], [8.279, 9.918, 17.296], [4.868, 9.605, 17.2], [4.65, 4.658, 17.455]]}, "run_times": ["melt and quench of 2 cells with the learned potential PET-MAD, 64 runs (156 atoms): 1,928 to 7,287 s each on 4 vCPUs (AMD EPYC, Intel Xeon).", "r²SCAN relaxation, 128 runs (156 atoms): 80 to 894 s each on 16 vCPUs (AMD EPYC, Intel Xeon).", "HSE06 single point, 4 runs (156 atoms): 507 to 569 s each on 16 vCPUs (AMD EPYC)."]}